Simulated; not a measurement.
{"formula": "WSi2", "space_group": "I4/mmm", "property": "barrier to an atom's migration", "of": {"atom": "Si", "mechanism": "interstitial", "path": "the easiest"}, "method": {"name": "r²SCAN in a supercell, on paths from nudged elastic bands in the learned potential PET-MAD", "program": "The DFT code, with UPET 0.3.1 and ASE 3.30 for the paths"}, "notes": ["The barrier is the least energy, above the lowest form of one isolated interstitial, at which the hops that were found join into an endless path. The energy to make the interstitial, its binding to other defects, and zero-point motion are left out.", "The supercell has 48 atoms and repeats every 9.1 Å, with the crystal's lattice held. The interstitial is neutral, since the crystal is a metal.", "The potential's own values, the hops' lengths and the size corrections come from structures that the learned potential PET-MAD relaxed and DFT didn't. The potential was trained on r²SCAN.", "Each energy has its own size correction, for the strain between the defect and its periodic copies, which the potential finds in a cell of 288 atoms.", "Fixed settings of the search for hops, unless a run says otherwise: BFGS relaxes the defect's forms to 0.015 eV/Å or for 150 steps, whichever comes first. A band starts with 5 to 9 images between its ends, and has springs of 1 eV/Å² and the improved tangent. FIRE moves it to 0.3 eV/Å or for 25 steps, and then, with its top image climbing and looser limits for the others, to 0.04 eV/Å or for 80 steps. A band that passes a resting place is split there. A top image that hasn't settled is then moved on its own, by BFGS. A hop is given up if its ends relax to other places, if over 0.12 eV/Å is left on its top image, or if an atom jumps over 2.2 Å between images. In a larger cell BFGS relaxes each form and saddle to 0.01 eV/Å or for 110 steps, with a saddle kept from moving along its band. Any band still running 120 minutes into the search is stopped, and so is any relaxation at 180 minutes.", "Fixed settings of DFT's correction of a hop: it takes up to 10 quasi-Newton steps, which start from the potential's force constants and move no atom over 0.2 Å. They end once the next is predicted to change the energy by under 0.02 eV, or 0.06 after the last that is allowed, and that change is added. A saddle whose first forces reach 0.15 eV/Å (rms) is also tested by a step off it.", "The values leave out spin–orbit coupling."], "caution": "Some of these results are doubtful; see the notes after them.", "values": {"barrier_eV": 0.41, "path_crosses_the_crystal": "in the ab plane", "hops_calculated_in_DFT": [{"between": "two like interstitial sites", "atoms_move_by_Å": [1.74, 1.73], "saddle_above_the_lowest_form_eV": 0.41}], "neighbours_of_the_atom_that_moves_farthest": {"at_the_limiting_saddle": "4 Si at 2.21 to 2.32 Å and 3 W at 2.41 to 2.53 Å", "nearest_other_atom_there": "W at 3.02 Å"}, "size_correction_in_the_barrier_eV": -0.04, "by_the_learned_potential_alone": {"barrier_eV": 0.51, "energies_along_the_limiting_hop_without_size_correction_eV": [0.0, 0.19, 0.5, 0.55, 0.44, 0.14, 0.0], "limiting_hop_bows_by_Å": 0.0}}, "structure": {"cell": {"a": 3.212, "c": 7.803}, "sites": [["W", "2a", 0, 0, 0], ["Si", "4e", 0, 0, 0.3349]], "relaxed_in": "r²SCAN", "starting_structure": "a measured one from the Crystallography Open Database"}, "ground_state": {"method": "r²SCAN", "program": "dft", "energy_above_hull_meV_per_atom": 0, "magnetic_order": "none"}, "notes_on_the_results": {"notes": ["As the potential relaxes it, without DFT, the interstitial is at (0.00, 0.50, 0.25), with 4 Si at 2.17 Å and 4 W at 2.52 Å.", "On the potential's interstitial and saddle, r²SCAN found forces of 0.19 eV/Å (rms). Relaxing them in r²SCAN moved atoms by up to 0.09 Å. That took 1 step for the interstitial and 1 step for the saddle.", "Joining hops into one network in all three directions takes 2.15 eV, by a calculation that rests partly on structures which only the potential relaxed.", "In the supercell the potential has 0.55 eV for the saddle that limits its own easiest path, and on the same structures, with no atom moved, a second potential, PET-OMat, has 0.62 eV.", "The search follows a limited number of forms and hops, and can miss a lower path. Of 22 candidate hops, 21 were followed to a saddle.", "The remaining notes are on the crystal's structure and ground state.", "Learned potentials relaxed some other structures of this formula and put them higher, and DFT didn't calculate them, so one may still be lower."]}, "run_times": {"this_property": ["The learned potential PET-MAD, relaxations and nudged elastic bands for an interstitial's hops (49 atoms, at least 21 paths, minima and saddles relaxed again with 289 atoms): 31 min on 16 vCPUs (AMD EPYC).", "The learned potential PET-MAD, finite-difference Hessian to precondition DFT's steps, 2 runs (49 atoms): 51 to 54 s each on 4 vCPUs (AMD EPYC).", "r²SCAN single point, 5 runs (49 atoms, 5×5×5 k-mesh): 46 s to 3.1 min each on 16 vCPUs, summing to 7.5 min.", "Together these used 10 vCPU-hours."]}}